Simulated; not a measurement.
{"what": "Modifying a surface, as before an etch: added I, on bare HfN(100)", "coverage": "6 I atoms in the cell, which is 7.4 per nm², or 3/4 for each (1×1) cell of the unreconstructed face", "series": "The coverage changes, through 1, 2, 4, 6 and 8 in the cell.", "method": "Plane-wave PAW DFT in our DFT code, with a smooth cutoff centred on 570 eV, a shifted 4×4 mesh, a dipole correction, and Gaussian smearing of 0.2 eV, extrapolated to zero. Slabs and gases were relaxed in r²SCAN+rVV10. RPBE and rev-vdW-DF2 are single points on the r²SCAN+rVV10 structures and lattice, and of those only rev-vdW-DF2 has dispersion. The cell keeps the untreated lattice, so a modified layer can be strained. Energies have no zero-point, thermal or spin–orbit terms, and none is a barrier. Each slab's energy had a search for lower electronic states, spin-polarised ones included. Each gas is the lowest of a few shapes, in each functional's own lowest spin, which needn't be the measured ground state.", "starting_surface": "Hf₃₂N₃₂, over 81.5 Å². The slab was cut from the bulk crystal, with 4 atomic layers. The lowest 2 are held at the bulk's places.", "search": "Basin hopping with short anneals, on the learned potentials PET-MAD-XS and PET-MAD-S (1.6), which have no spin, tried 5,534 structures, with the added atoms on the surface, in its bonds and beneath it. The lowest structures at a neighbouring coverage (after a further search) and with other added elements were also tried here, first on a learned potential. The surface's own atoms could move, but none was added or lost. A structure didn't count if a molecule had come off, if two like added atoms had bonded, if one lay among the held atoms, or if it stood over 6 Å above the starting top. DFT calculated 10 of them and relaxed 2, with PET-MAD-S choosing the optimiser's steps. DFT ranked them without spin, apart from the few that had a search for lower states, and then tried 5 of the others again with spin. The lowest in this cell needn't be the real surface's form, nor one that it can reach.", "known_errors": "This surface's values haven't been checked against measurements. On elemental metals, r²SCAN+rVV10 overbound 14 measured adatoms by a mean 12% of their bonds (0.41 eV), and RPBE erred by 5%. Against nine measured enthalpies of reactions among main-group gases, the bare electronic energies were off by a mean 2% (0.16 eV) in r²SCAN+rVV10, 8% in RPBE, 5% in rev-vdW-DF2 and 2% in HSE06. Against four of tungsten's fluorides, which also lack spin–orbit coupling, r²SCAN+rVV10 overbound by a mean 7% (0.9 eV). Removal energies haven't been checked against measurements, and aren't etch rates. They can jump by several eV between coverages, with how well the hole heals. Of about 1,600 whose remaining atoms another calculation also reached, a fifth were over 10% lower with the rest in its lowest known form. RPBE's removal energies can be far below the others'. In one test each on Si, TiN and HfO₂, relaxing the slabs in RPBE at its own volume raised them by 1, 5 and 19% (up to 0.65 eV), which closed under a fifth of that difference. A second search, twice as hard and from another seed, ended over 0.05 eV a cell above or below the first in 3 of 78 plain overlayers, and in 33 of 76 rebuilt layers. Those 33 differed by a median 3% of the mean reaction energy (0.04 eV), and four by over 10%. On the same structures and one k-point, VASP differed from our DFT code by a mean 0.7% in both 173 reaction energies (0.01 eV) and 100 removal energies (0.03 eV).", "doubts": ["Some of these results are doubtful; see the notes after them."], "lowest_structure_in_r²SCAN+rVV10": "The added atoms lie on the surface, and break none of its back bonds.", "reaction_energies_eV (negative is downhill)": [{"reaction": "1/2 I₂(g) → I(surface)", "mean_from_the_starting_surface": {"r²SCAN+rVV10": -2.31, "RPBE": -1.42, "rev-vdW-DF2": -1.99}, "methods_on_its_sign": "they agree", "mean_from_4_to_6_in_the_cell": {"r²SCAN+rVV10": -1.33, "RPBE": -0.25, "rev-vdW-DF2": -1.11}}, {"reaction": "I(g) → I(surface)", "mean_from_the_starting_surface": {"r²SCAN+rVV10": -3.35, "RPBE": -2.42, "rev-vdW-DF2": -3.1}, "methods_on_its_sign": "they agree"}, {"reaction": "HI(g) → I(surface) + 1/2 H₂(g)", "mean_from_the_starting_surface": {"r²SCAN+rVV10": -2.26, "RPBE": -1.38, "rev-vdW-DF2": -1.98}, "methods_on_its_sign": "they agree"}], "taking_off_an_atom": {"about": "The energy to take one atom of the surface into the gas, alone or with ligands from within 5 Å. PET-MAD-S ranked up to 12 unlike atoms that have enough within that reach, mostly with only their own and the nearest others, and DFT relaxed what the easiest of those left behind. That had no further search, so each value is an upper bound on its reaction's energy in this cell. A lone atom was taken from a modified site. Bonds and moves are net changes, since a like atom can drop into the hole. Only these products were tried.", "from_this_surface": [{"leaves_as": "HfI(g)", "its_unpaired_electrons_in_r²SCAN+rVV10": 1, "energy_eV": {"r²SCAN+rVV10": 7.17, "RPBE": 4.89, "rev-vdW-DF2": 7.15}, "methods_on_the_sign": "they agree", "bonds_cut": {"Hf–N": 5, "Hf–I": 4}, "net_bonds_gained_by_the_rest": {"Hf–I": 3}, "its_ligands": "It had 1 of its 1 ligand, but by the net change it left 1 of those behind, and took 1 from other atoms.", "atoms_tried": 3, "largest_move_of_the_rest_Å": 1.59, "doubts": ["Some of these results are doubtful; see the notes after them."], "notes_on_the_results": {"doubts": ["It's magnetic in r²SCAN+rVV10 (1.1 μB over all atoms) but hardly or not at all in RPBE, so that may be r²SCAN's known excess of magnetism."]}}, {"leaves_as": "HfI₄(g)", "its_unpaired_electrons_in_r²SCAN+rVV10": 0, "energy_eV": {"r²SCAN+rVV10": 4.54, "RPBE": 0.66, "rev-vdW-DF2": 4.16}, "methods_on_the_sign": "they agree", "bonds_cut": {"Hf–N": 5, "Hf–I": 5}, "net_bonds_gained_by_the_rest": {"Hf–I": -2}, "its_ligands": "It had 1 of its 4 ligands, and took 3 from other atoms.", "atoms_tried": 3, "largest_move_of_the_rest_Å": 0.99}], "from_the_starting_surface": [{"leaves_as": "Hf(g)", "its_unpaired_electrons_in_r²SCAN+rVV10": 2, "energy_eV": {"r²SCAN+rVV10": 8.68, "RPBE": 7.59, "rev-vdW-DF2": 8.72}, "methods_on_the_sign": "they agree", "bonds_cut": {"Hf–N": 5}, "atoms_tried": 1, "largest_move_of_the_rest_Å": 0.16}]}, "the_modified_layer": {"about": "All in r²SCAN+rVV10, as means over each group. For the surface's own atoms, two numbers are the values before and after the modification. Bonds are judged by distance. A back bond joins two of the starting surface's atoms, other than H and terminal groups, and counts as broken once it's 25% longer or another atom has gone into it. ICOHP (more negative for a stronger covalent bond, and not a bond energy) and the bond order ICOBI come from our DFT code's own, still provisional projection, and compare only between bonds of the same elements. Bader's charges are left out where their basins are in doubt. Löwdin's depend on the projection, and show only trends.", "added_atoms": [{"atoms": "4 I, bonded to 2 Hf", "height_over_those_Å": 2.51, "Bader_charge_e": -0.54, "Löwdin_charge_e": -0.11, "I–Hf": {"length_Å": 3.006, "range_Å": [2.84, 3.17], "ICOHP_eV": -2.64, "ICOBI": 0.55}}, {"atoms": "2 I, bonded to 1 Hf", "height_over_those_Å": 2.73, "Bader_charge_e": -0.49, "Löwdin_charge_e": -0.12, "I–Hf": {"length_Å": 2.737, "ICOHP_eV": -4.46, "ICOBI": 0.93}}], "lowest_and_highest_added_atom_over_the_starting_top_Å": [2.62, 2.75], "mean_distance_to_the_nearest_like_added_atom_Å": {"I": 3.45}, "the_surface's_atoms": [{"atoms": "6 Hf, bonded to 1 I of the added atoms", "rise_Å": 0.18, "Bader_charge_e": [2.04, 2.21], "change_of_Löwdin_charge_e": 0.06, "back_bonds_an_atom": {"before": 5.0, "kept": 5.0}, "kept_back_bonds": {"to": "N", "length_Å": [2.238, 2.262], "ICOHP_eV": [-4.08, -3.8], "ICOBI": [0.586, 0.527]}}, {"atoms": "2 Hf, bonded to 2 I of the added atoms", "rise_Å": 0.36, "Bader_charge_e": [2.04, 2.22], "change_of_Löwdin_charge_e": 0.13, "back_bonds_an_atom": {"before": 5.0, "kept": 5.0}, "kept_back_bonds": {"to": "N", "length_Å": [2.239, 2.306], "ICOHP_eV": [-4.08, -3.46], "ICOBI": [0.585, 0.494]}}], "broken_back_bonds_in_the_cell": 0, "the_cell's_net_and_summed_absolute_moments_μB": {"after": [1.28, 1.2], "note": "1.2 of that last sum lies on the held atoms at the slab's back, and not in the modified layer."}}, "levels_eV": {"work_function_before_and_after": {"r²SCAN+rVV10": [2.45, 4.78], "RPBE": [2.22, 4.54], "rev-vdW-DF2": [2.84, 4.85]}, "its_change": {"r²SCAN+rVV10": 2.33, "RPBE": 2.32, "rev-vdW-DF2": 2.01}}, "other_structures": {"others_that_r²SCAN+rVV10_relaxed_to_within_0.01_to_0.2_eV_a_cell": 0, "some_with_other_sites_or_bonds (which needn't be the next lowest)": [{"r²SCAN+rVV10_energy_above_this_one_eV_a_cell": 1.51, "added_atoms": "3 I bonded to 1 Hf; 3 I bonded to 2 Hf. Broken bonds of the surface's own: 4."}]}, "structure": {"about": "Relaxed in r²SCAN+rVV10, in Cartesian Å, and without its 32 deepest atoms.", "cell": [[9.03, 0.0, 0.0], [0.0, 9.03, 0.0], [0.0, 0.0, 26.0]], "added": ["I 0.10 0.10 11.59", "I 6.67 6.67 11.59", "I 6.05 3.16 11.47", "I 3.16 6.04 11.47", "I 3.61 0.73 11.47", "I 0.73 3.61 11.47"], "others": ["Hf 2.25 2.25 9.04", "Hf 4.53 4.53 9.04", "Hf 2.27 6.76 8.87", "Hf 4.50 0.01 8.87", "Hf 6.76 2.27 8.87", "Hf 0.01 4.50 8.86", "Hf 9.03 9.03 8.86", "Hf 6.77 6.77 8.86", "N 0.03 6.74 8.72", "N 6.74 0.03 8.72", "N 2.29 4.48 8.67", "N 4.48 2.29 8.67", "N 9.00 2.22 8.66", "N 2.22 9.00 8.66", "N 4.55 6.81 8.66", "N 6.81 4.55 8.66", "N 4.52 4.52 6.67", "N 2.25 2.25 6.67", "N 0.01 4.51 6.63", "N 4.51 0.01 6.63", "N 2.27 6.76 6.63", "N 6.76 2.27 6.63", "N 9.02 9.02 6.59", "N 6.78 6.78 6.59", "Hf 4.49 2.28 6.51", "Hf 2.28 4.49 6.51", "Hf 0.01 2.25 6.49", "Hf 2.25 0.01 6.49", "Hf 6.77 4.52 6.49", "Hf 4.52 6.77 6.49", "Hf 0.01 6.76 6.49", "Hf 6.76 0.01 6.49"]}, "notes_on_the_results": {"doubts": ["It's magnetic in r²SCAN+rVV10 (1.2 μB over all atoms) but hardly or not at all in RPBE, so that may be r²SCAN's known excess of magnetism."]}, "run_times": ["r²SCAN+rVV10 relaxation of the starting surface in our DFT code, with other functionals' single points (64 atoms): 7,246 s on 16 vCPUs (Intel Xeon).", "r²SCAN+rVV10 relaxations of a gas in our DFT code, with other functionals' single points, 7 runs (1 to 5 atoms): 29 to 3,145 s each on 8 vCPUs (AMD EPYC, AMD EPYC 9755, Intel Xeon).", "relaxations with the treatment undone, on the learned potential PET-MAD-S (1.6): 16 s on 32 vCPUs (AMD EPYC 9755).", "r²SCAN+rVV10 relaxations of the surfaces that products leave behind, in our DFT code, with other functionals' single points, 3 runs (63 to 68 atoms): 1,274 to 7,975 s each on 32 vCPUs (AMD EPYC, AMD EPYC 9755, Intel Xeon 6975P-C).", "basin hopping on the learned potentials PET-MAD-XS and PET-MAD-S (1.6), 4 runs (70 atoms): 640 to 799 s each on 16 vCPUs (AMD EPYC).", "r²SCAN+rVV10 relaxations of a coverage's candidates in our DFT code, with other functionals' single points, 2 runs (70 atoms): 7,064 to 7,262 s each on 32 vCPUs (AMD EPYC 9755).", "relaxations with a learned potential, and not DFT, 3 runs (70 atoms): 1 s each on one shared H100."]}